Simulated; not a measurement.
{"formula": "ZnTiTeO6", "space_group": "P-31c", "property": "refractive index and optical absorption", "method": {"name": "r²SCAN by independent particles, moved to HSE06's gap, without excitons, local fields, phonons or spin–orbit coupling", "program": "dft", "known_error": "In our tests on 54 crystals with direct gaps over 1.2 eV, it missed the refractive index measured below the gap by 3% on average, while Abbe numbers were about a quarter too high, and absorption near the edge was often only half the measured."}, "notes": ["If p, d or f levels of Te form a band edge, spin–orbit coupling mixes them, which can brighten a weak or forbidden transition, though not one that parity forbids.", "The onsets share the error of HSE06's gap. In our tests on 35 oxides of early transition metals to which it gave over 4 eV, HSE06's gap was always wider than the measured one, mostly an edge of absorption, by 1.0 eV on average.", "The remaining notes are on the crystal's structure and ground state.", "The gap in r²SCAN is typically 20 to 30% too narrow, by our tests."], "values": {"refractive_index_at_long_wavelengths": 2.09, "electronic_permittivity": 4.39, "refractive_index_at_589_nm": 2.15, "refractive_index_at_589_nm_by_polarisation": {"across c": 2.21, "along c": 2.04}, "birefringence_at_long_wavelengths": 0.157, "birefringence_at_589_nm": 0.172, "abbe_number": 25, "onset_of_direct_absorption_at_1_per_μm_eV": 4.39, "onset_above_band_gap_eV": 0.27, "onset_of_direct_absorption_at_10_per_μm_eV": 4.61, "direct_absorption_at_589_nm_per_μm": 0, "efficiency_of_an_ideal_solar_cell_0.5_μm_thick_by_direct_absorption_percent": 0.0}, "structure": {"cell": {"a": 5.08, "c": 8.959}, "sites": [["Zn", "2b", 0, 0, 0], ["Ti", "2c", "1/3", "2/3", 0.25], ["Te", "2d", "2/3", "1/3", 0.25], ["O", "12i", 0.0056, 0.3578, 0.6334]], "relaxed_in": "r²SCAN", "starting_structure": "a calculated one from the Alexandria database"}, "ground_state": {"method": "r²SCAN", "program": "dft", "energy_above_hull_meV_per_atom": 44, "magnetic_order": "none"}, "notes_on_the_results": {"notes": ["Every transition is moved up by 1.21 eV, which makes the least direct gap 4.22 eV, as in HSE06. The band gap in HSE06 is 4.12 eV, and without phonons nothing is absorbed between the two.", "The transition across r²SCAN's least direct gap, at Γ, is forbidden or nearly so: its Kane energy 2|p|²/m is under 0.01 eV. The first transition at that point whose mean Kane energy is 1 eV or more lies 0.79 eV higher.", "The polarisations' onsets lie close together: their spread, from where one reaches 1 per μm to where all do, is 0.02 eV.", "Up to 11 eV, the mean ε₂, smoothed, has peaks of 5.0 at 5.3 eV and 4.8 at 9.0 eV."]}, "run_times": {"this_property": ["HSE06 single point with band energies (18 atoms, 48 k-points, bands at 5 k-points): 24 s on 16 vCPUs (AMD EPYC).", "r²SCAN single point with independent-particle optics, 2 runs (18 atoms, 96 k-points): 20 s (1 k-point for the optics, 37 empty bands) and 6.5 min (57 empty bands) on 4 vCPUs (AMD EPYC).", "Together these used 34 vCPU-minutes."]}}